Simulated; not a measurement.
{"formula": "C7H4N2O2Se", "space_group": "P2_1", "property": "refractive index and optical absorption", "method": {"name": "r²SCAN+rVV10 by independent particles, moved to HSE06's gap, without excitons, local fields, phonons or spin–orbit coupling", "program": "dft", "known_error": "In our tests on three crystals of molecules or rare-gas atoms the refractive index was 6 to 9% too high, partly because their relaxed cells are denser than the measured ones."}, "notes": ["Local fields, which are strong in a molecule or a molecular ion, would lower the index most along its bonds, and can halve the birefringence, though they hardly changed a carbonate's.", "The onsets rest on HSE06's gap, which is too narrow in such crystals, and leave out excitons, which lower a real edge and so take back much of that error, or reverse it. In our two tests, that gap lay 0.3 and 0.4 eV above the measured edge of absorption.", "The remaining notes are on the crystal's structure and ground state.", "In a crystal of molecules, the gap in r²SCAN+rVV10 was typically 35 to 45% narrower than by G₀W₀ in our tests."], "structure": {"cell": {"a": 3.864, "b": 6.894, "c": 13.885, "beta": 88.3}, "sites": [["C", "2a", 0.0633, 0, 0.1723], ["C", "2a", 0.1218, 0.8311, 0.4553], ["C", "2a", 0.1413, 0.9883, 0.2697], ["C", "2a", 0.1588, 0.1644, 0.1209], ["C", "2a", 0.3171, 0.1364, 0.3157], ["C", "2a", 0.3345, 0.3113, 0.1675], ["C", "2a", 0.4169, 0.2992, 0.2639], ["H", "2a", 0.0751, 0.3851, 0.8633], ["H", "2a", 0.1006, 0.1781, 0.0456], ["H", "2a", 0.3785, 0.1279, 0.3911], ["H", "2a", 0.4437, 0.914, 0.7013], ["O", "2a", 0.3305, 0.5022, 0.0315], ["O", "2a", 0.3719, 0.1013, 0.8483], ["N", "2a", 0.2059, 0.8813, 0.5308], ["N", "2a", 0.4372, 0.4825, 0.1132], ["Se", "2a", 0.0131, 0.2572, 0.6643]], "relaxed_in": "r²SCAN+rVV10", "starting_structure": "a measured one from the Crystallography Open Database"}, "values": {"refractive_index_at_long_wavelengths": 1.95, "electronic_permittivity": 3.8, "refractive_index_at_589_nm": 2.08, "refractive_index_at_589_nm_by_polarisation": {"nearly perpendicular to the bc plane": 1.74, "along b": 2.2, "at 6° from c": 2.25}, "birefringence_at_long_wavelengths": 0.448, "birefringence_at_589_nm": 0.508, "abbe_number": 7.0, "onset_of_direct_absorption_at_1_per_μm_eV": 2.96, "onset_above_band_gap_eV": 0.0, "onset_of_direct_absorption_at_10_per_μm_eV": 3.05, "direct_absorption_at_589_nm_per_μm": 0, "efficiency_of_an_ideal_solar_cell_0.5_μm_thick_by_direct_absorption_percent": 5.0}, "ground_state": {"method": "r²SCAN+rVV10", "program": "dft", "energy_above_hull_meV_per_atom": 513, "magnetic_order": "none"}, "notes_on_the_results": {"notes": ["Every transition is moved up by 0.72 eV, which makes the least direct gap 2.96 eV, as in HSE06. That is also its band gap.", "The transition across r²SCAN+rVV10's least direct gap, at Γ, is weak: its Kane energy 2|p|²/m is 0.45 eV, as a mean over polarisations. The first transition at that point whose mean Kane energy is 1 eV or more lies 2.64 eV higher. But absorption is strong just above that gap, so the transition across the least direct gap doesn't describe the edge.", "Some polarisation reaches 1 per μm at 2.96 eV, and at 3.19 eV all of them do, a spread of 0.23 eV. The first polarisation lies at 41° from c and the last at 33° from a, 84° apart.", "Up to 10 eV, the mean ε₂, smoothed by 0.1 eV, has 7 peaks, of which the lowest in energy and the most prominent are 4.6 at 3.3 eV, 3.7 at 5.5 eV, 4.3 at 6.1 eV and 4.3 at 6.7 eV.", "Sunlight (AM1.5G) offers 2.1 mA/cm² above the band gap of 2.96 eV, of which a film 500 nm thick on a mirror, with no reflection at its front, absorbs 2.0. With only the radiative loss of a perfect absorber with that gap, a film's efficiency would be 5.0%.", "The remaining notes are on the crystal's structure and ground state.", "Its volume ends 8% smaller than in the measured structure from which it began. The calculation leaves out thermal and zero-point expansion."]}, "run_times": {"this_property": ["HSE06 single point with band energies (32 atoms, 24 k-points, bands at 4 k-points): 32 s on 16 vCPUs (AMD EPYC).", "r²SCAN+rVV10 single point with independent-particle optics (32 atoms, 40 k-points, 155 bands, k·p interpolation between the k-points): 30 s on 16 vCPUs (AMD EPYC).", "r²SCAN+rVV10 single point with independent-particle optics (32 atoms, 40 k-points, 1 k-point for the optics, 44 empty bands): 24 s on 16 vCPUs (AMD EPYC).", "Together these used 23 vCPU-minutes."]}}